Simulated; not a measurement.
{"formula": "BN", "space_group": "F-43m", "property": "relaxed structure and ground state", "method": {"name": "PBE", "program": "dft", "in_general": "The crystal is relaxed with density functional theory in a plane-wave PAW code, using PBE, a GGA functional, with spin. DFT starts from a learned potential's guess (PET-MAD or PET-OMat) where that lies near the starting structure, and from the starting structure too where the guess goes far. A few collinear magnetic orders are tried wherever a moment survives, and the relaxation keeps the starting symmetry unless such an order lowers it. All this is at 0 K, for perfectly ordered crystals, without zero-point energy, spin–orbit coupling, a Hubbard U or long-range dispersion forces."}, "structure": {"cell": {"a": 3.625}, "sites": [["B", "4a", 0, 0, 0], ["N", "4c", 0.25, 0.25, 0.25]], "relaxed_in": "PBE", "starting_structure": "a measured one from the Crystallography Open Database", "before_relaxation": {"space_group": "F-43m", "cell": {"a": 3.615}, "sites": [["B", "4a", 0, 0, 0], ["N", "4c", 0.25, 0.25, 0.25]]}}, "values": {"volume_Å3_per_atom": 5.95, "density_g_per_cm3": 3.46, "formation_energy_eV_per_atom": -1.174, "band_gap_eV": 4.46, "least_direct_gap_eV": 8.79, "magnetic_order": "none"}, "measured": ["Measured at an unlisted temperature: a = 3.615 Å (Wyckoff, Crystal Structures, volume 1, 1963; COD 9008834). That crystal was made under high pressure. The relaxed volume is 0.8% larger."], "notes_on_the_results": {"notes": ["Relaxed BN: space group F-43m, 2 atoms in the primitive cell, 5.95 Å³ per atom, 3.46 g/cm³", "Neighbours: B has 4 N at 1.57 Å. N has 4 B at 1.57 Å.", "Formation energy: −1.174 eV per atom, from α-rhombohedral B (space group R-3m) and N₂ molecules.", "Magnetism: no moments survive from a start with parallel spins.", "Band gap (PBE): 4.46 eV, indirect, from Γ to X. The least direct gap is 8.79 eV, at Γ."]}, "run_times": {"this_calculation": ["PBE single point, 2 runs (2 atoms): 1 s (9×9×9 k-mesh, spin-polarised) and 1 s (15×15×15 k-mesh) on 4 vCPUs (Intel Xeon).", "PBE relaxation (2 atoms, 9×9×9 k-mesh, 5 steps): 2 s on 4 vCPUs (Intel Xeon).", "PBE single point with band energies, 2 runs (2 atoms, 9×9×9 k-mesh): 1 s (bands at 146 k-points) and 1 s (bands at 5 k-points) on 4 vCPUs (Intel Xeon).", "Together these used 24 vCPU-seconds."]}}